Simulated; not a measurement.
{"formula": "Al2(PO4)(OH)3", "space_group": "C2/m", "property": "band gap", "method": {"name": "HSE06, without phonons or spin–orbit coupling, but for the values that name the coupling", "program": "dft"}, "values": {"band_gap_eV": 7.4, "gap_type": "direct", "valence_top_at": "Γ", "conduction_bottom_at": "Γ", "least_direct_gap_eV": 7.4, "band_gap_with_spin_orbit_eV": 7.4}, "structure": {"cell": {"a": 13.173, "b": 8.016, "c": 5.071, "beta": 112.35}, "sites": [["Al", "4g", 0, 0.1989, 0], ["Al", "4i", 0.1868, 0, 0.9735], ["H", "4i", 0.1309, 0, 0.3977], ["H", "8j", 0.1037, 0.2497, 0.6786], ["P", "4i", 0.3508, 0, 0.6226], ["O", "4i", 0.0864, 0, 0.1949], ["O", "4i", 0.2549, 0, 0.7244], ["O", "4i", 0.3028, 0, 0.2943], ["O", "8j", 0.0801, 0.3423, 0.2855], ["O", "8j", 0.105, 0.1813, 0.8367]], "relaxed_in": "r²SCAN", "starting_structure": "a calculated one from the Materials Project"}, "ground_state": {"method": "r²SCAN", "program": "dft", "energy_above_hull_meV_per_atom": 0, "band_gap_eV": 6.19, "magnetic_order": "none"}, "notes_on_the_results": {"notes": ["Spin–orbit coupling doesn't change the gap in r²SCAN on this structure, and so is taken not to change HSE06's."], "on_the_method": {"known_error": "In our tests on 19 crystals other than halides to which it gave over 6 eV, HSE06 missed the measured gap, mostly an edge of absorption, by 0.65 eV on average, and was usually too narrow."}}, "run_times": {"this_property": ["HSE06 single point with band energies (26 atoms, 30 k-points, bands at 4 k-points): 20 s on 16 vCPUs (AMD EPYC).", "r²SCAN+SOC single point with band energies (26 atoms, 36 k-points, with a search for the band edges over many further k-points): 11 s on 16 vCPUs (AMD EPYC).", "Together these used 8.3 vCPU-minutes.", "Of these, the runs added for a study of the band edges with spin–orbit coupling (methods run: r²SCAN+SOC) used 2.9 vCPU-minutes.", "A calculation may also rest on runs that weren't added for it."]}}